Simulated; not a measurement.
{"reaction": "[PbF(H₂O)₃]⁺ + F⁻ ⇌ [PbF₂(H₂O)] + 2 H₂O", "what": "Binding of F⁻, to give Pb(II) with 2 × fluoride, at a net charge of 0", "ligand": {"name": "fluoride", "as_a_neutral_molecule": "HF", "SMILES_without_its_movable_protons,_and_with_its_donors_numbered": "[F-:1]"}, "about": "An equilibrium in water at 25 °C and infinite dilution, of the sort that decides what wet etches, cleans and polishes dissolve and keep in solution. A complex here has one central atom, and is given in its lowest form found, with whatever number of bound waters that has. Ions and ligands are crossed to fill series, so many of these species would really precipitate, polymerise or react further, or form too slowly to be seen, and none of that is considered.", "series": ["Binding of F⁻, to give M(II) with 2 × fluoride, at a net charge of 0", "Binding of L, with a charge of −1, to give Pb(II) with 2 × L, at a net charge of 0", "Binding of F⁻, to give Pb(II) with n × fluoride, at a net charge of +2 − n"], "method": {"solvent": "There are two models of the water, both inside a continuum. The fuller one gives each solute 12 explicit outer waters, beyond any that are bound to its centre. The other has no outer waters. The continuum has no hydrogen bonds, and hydrates small or highly charged ions too weakly, so without outer waters a reaction that neutralises charge is often too favourable by many powers of ten.", "structures": "The learned potential OrbMol-v2, with a cheap continuum and corrections from DFT, searched the number of bound waters, the donors, the protons' places, the shape and the conformation. The lowest forms were then relaxed in B3LYP-D4 by PySCF, in C-PCM water with SMD's radii, with def2-SVP on H to F, def2-TZVP on heavier atoms (less the main groups' f functions), and diffuse functions on N, chalcogens and halogens. They were ranked by their free energy in ωB97M-V, the main method, less 8 kJ/mol for each bound water, which is our estimate of its gain from outer waters. The lowest was given outer waters, as were any close second and any likely form with one or two more bound waters, which may last only among outer ones. The lowest of those was then taken, by that method and the potential's vibrations, or by DFT's own where those were in doubt. It's used in every method. The model with no outer waters uses the form from which that cluster was begun, which needn't be its own lowest. Except under its clusters, a species is described below as it is with no outer waters.", "outer_waters": "The learned potential searched about 250 arrangements of the outer waters on that form, and B3LYP-D4 relaxed the whole of the likeliest cluster in which the solute keeps its protons and ligands. Its vibrations are from one-sided differences of DFT's forces, less the potential's estimate of their anharmonic error. A solute X has the chemical potential of X(H₂O)₁₂, less that of (H₂O)₁₂ at a twelfth of the liquid's concentration. One minimum so stands for the liquid's many arrangements. Bound waters may come off as it relaxes, which leaves more than 12 outer ones, and those further ones are subtracted at water's own chemical potential. The solute's conformation isn't searched again among the waters, so it may keep an inner hydrogen bond that they would really open. A free ligand, or an ion with only water's ligands, usually has the mean of two or three independent searches. Any CCSD(T) value with outer waters is ωB97M-V's, plus what CCSD(T) changes in the reaction without them, in which each proton is for this counted as H₃O⁺ less H₂O. There is none if a species has another form among the waters.", "free_energies": "All methods share the terms for nuclear motion: a rigid rotor with B3LYP-D4's unscaled harmonic vibrations, from differences of its forces, with Grimme's free-rotor entropy for modes under about 100 cm⁻¹. Small imaginary wavenumbers, which waters' nearly free turns often give, count as real. The terms include the spin's multiplicity and the symmetry number, which for a complex and its clusters is that of its donors on the nearest ideal polyhedron, halved if it's chiral and its ligand isn't. A linear complex has the whole molecule's, if that is larger. Other forms, conformers and orbital degeneracy aren't counted. Solutes are at 1 mol/L, and water is the pure liquid.", "energies": "Final energies are single points by PySCF, in the def2-TZVPD basis with density fitting, in SMD's continuum of water at 25 °C, with SMD18's radii for Br and I and at least 2 Å for each metal. Elements past Kr have def2's scalar-relativistic core potentials, and there is no other relativity, no spin–orbit coupling and no counterpoise correction. The second continuum is C-PCM, with 1.2 times the van der Waals radii (1.32 Å for H, and at least 2.4 Å for metals) and no surface tensions. The values in a vacuum are on the same structures. There most ions with two or more negative charges don't bind their last electrons, which only the basis holds in. CCSD(T) is a composite estimate of its basis limit in a vacuum, with ωB97M-V's solvation energy added: Hartree–Fock in quadruple zeta, MP2's correlation extrapolated from triple and quadruple zeta (both by PySCF), and Psi4's DLPNO-CCSD(T) less its local MP2 in triple zeta, with its normal cut-offs, but for a tight one on pairs and looser ones on triples. The bases are jun-cc-pV(n+d)Z for H, B to F and Al to Cl, cc-pwCVnZ for the d block, and aug-cc-pwCVnZ less its highest diffuse shell for the heavier p block, with core potentials from Cu on. The d block's outer cores and the heavier p block's d shells are correlated, and other cores are frozen. On 14 small reactions of ours, the local approximation was 0.014 eV (0.6% of their mean size) from canonical CCSD(T) on average, and at most 0.04 eV (3%), and bound every complex a little too weakly.", "water": "With outer waters, a water molecule's chemical potential is the step from (H₂O)₁₂ to (H₂O)₁₃, by the means of about 16 searches of each. Without them, it's that of one molecule in the continuum, at 55.34 mol/L.", "properties": "Charges, spins and Wiberg's bond orders are of ωB97M-V's orbitals in SMD, in intrinsic atomic orbitals that are built on the free atoms' Hartree–Fock orbitals. The frontier levels are that calculation's too, where the lowest empty one is often a diffuse state, and the dipole is about the centre of mass.", "tests": "Of 464 species that were searched again with twice the starts, 13 came out over 14 kJ/mol lower with outer waters, which is 2.5 powers of ten in a constant, and 13 as much higher. The largest fall was 25 kJ/mol. Of 925 searches of outer waters on ions that had several, 1 ended over 25 kJ/mol above their middle one, or the lower of two. Such a stray is left out, but wouldn't be noticed in a complex with a ligand, which nearly always has only one. In 189 reactions with no outer waters, ωB97M-V/def2-QZVPPD was 2.9 kJ/mol from the main method on average (4.2% of their free energies' mean size). In 189 reactions with no outer waters, ωB97M-V by Psi4 was 0.9 kJ/mol from the main method on average (1.3% of their free energies' mean size).", "runs": "The runs below include those on rival forms, whose warnings needn't apply to the forms that are used."}, "results": [{"model": "with 12 outer waters", "equation": "[PbF(H₂O)₃]⁺ + F⁻ ⇌ [PbF₂(H₂O)] + 2 H₂O", "known_error": "Against 553 binding constants that were measured, or follow from measured constants, ωB97M-V's values with 12 outer waters were 2.5 powers of ten off on average (50% of their mean size), with a mean error of +1.8. The other methods' average misses were: PBE0-D3(BJ) 3.3, r²SCAN-D4 2.9, CCSD(T) 2.5 (on 131). Between like-charged cases that differ only in the ion or the ligand, the 2741 changes were off by 67% of their measured mean size, and 92% of the 1754 of a power of ten or more had the right sign. Within one oxidation state, the 2708 changes were off by 67% of their measured mean size, and 92% of the 1736 of a power of ten or more had the right sign. The check of ωB97M-V, whose marks were 2 powers of ten, 50% and 85%, was missed. For the 270 with a ligand that we class, like this one, as binding by one donor, the mean error was +0.3, with a standard deviation of 1.9. For the 47 with this case's charges, the mean error was +0.0, with a standard deviation of 2.1. For the 24 with this ion, the mean error was +0.6, with a standard deviation of 2.6. For the 44 with this ligand, the mean error was +0.1, with a standard deviation of 1.5.", "scatter": "Independent searches of one solute's outer waters scatter by about 6 kJ/mol, which here is a standard deviation of about 1.5 in the value.", "log₁₀ K of binding": {"ωB97M-V": 0.2, "PBE0-D3(BJ)": 0.5, "r²SCAN-D4": 0.2, "CCSD(T)": 1.7}, "agreement": "The 4 methods agree in sign, and span 1.5. They share the structures and the model of the water, whose errors aren't in that spread."}, {"model": "with no outer waters", "equation": "[PbF(H₂O)₃]⁺ + F⁻ ⇌ [PbF₂(H₂O)] + 2 H₂O", "known_error": "Against 553 binding constants that were measured, or follow from measured constants, ωB97M-V's values with no outer waters were 9.3 powers of ten off on average (185% of their mean size), with a mean error of +9.3. The other methods' average misses were: PBE0-D3(BJ) 10.0, r²SCAN-D4 10.1, LC-ωPBE-D3(BJ) 10.4, CCSD(T) 9.1 (on 188). Between like-charged cases that differ only in the ion or the ligand, the 2741 changes were off by 121% of their measured mean size, and 93% of the 1754 of a power of ten or more had the right sign. Within one oxidation state, the 2708 changes were off by 120% of their measured mean size, and 93% of the 1736 of a power of ten or more had the right sign. The check of ωB97M-V, whose marks were 2 powers of ten, 50% and 85%, was missed. For the 270 with a ligand that we class, like this one, as binding by one donor, the mean error was +6.9, with a standard deviation of 5.1. For the 47 with this case's charges, the mean error was +7.4, with a standard deviation of 4.2. For the 24 with this ion, the mean error was +7.2, with a standard deviation of 5.2. For the 44 with this ligand, the mean error was +14.4, with a standard deviation of 3.7.", "log₁₀ K of binding": {"ωB97M-V": 14.5, "PBE0-D3(BJ)": 14.7, "r²SCAN-D4": 15.3, "LC-ωPBE-D3(BJ)": 14.6, "CCSD(T)": 16.0}, "agreement": "The 5 methods agree in sign, and span 1.5, or 10% of ωB97M-V's value. They share the structures and the model of the water, whose errors aren't in that spread.", "in_another_continuum": {"ωB97M-V in C-PCM": 16.0}}], "free_energy's_parts_kJ_per_mol": {"ωB97M-V energy in a vacuum": -587.7, "ωB97M-V SMD solvation": 528.6, "B3LYP-D4 nuclear motion, with spin and symmetry": -23.8, "total with no outer waters": -82.9, "ωB97M-V change to the model with outer waters": 81.7, "total with 12 outer waters": -1.2}, "species": [{"species": "[PbF(H₂O)₃]⁺", "spin": "singlet", "coordination_number": 4, "shape": "distorted seesaw", "bonds_to_the_centre": [{"donor": "F", "B3LYP-D4_lengths_Å": [2.193], "ωB97M-V_bond_orders": [0.46]}, {"donor": "H₂O", "B3LYP-D4_lengths_Å": [2.523, 2.604, 2.614], "ωB97M-V_bond_orders": [0.25, 0.21, 0.2]}], "ωB97M-V_charges_e": {"Pb": 1.39, "F": -0.74, "H₂O, on average": 0.12}, "most_positive_proton": {"on": "O", "ωB97M-V_charge_e": 0.429, "B3LYP-D4_bond_length_Å": 0.972}, "ωB97M-V_levels_eV": {"highest filled": -10.838, "lowest empty": 0.605}, "ωB97M-V_dipole_D": 12.3, "ωB97M-V_SMD_solvation_energy_kJ_per_mol": -401.4, "CCSD_T1_diagnostic": 0.0142, "B3LYP-D4_zero_point_energy_kJ_per_mol": 187.9, "symmetry_number": 1, "searched": {"relaxations by the learned potential": 264, "constitutions ranked by DFT": 19, "forms that DFT began to relax": 7}, "other_forms": [{"form": "[PbF(H₂O)₄]⁺", "spin": "singlet", "shape": "square pyramidal", "donors": {"F": 1, "H₂O": 4}, "free_energy_above_it_with_no_outer_waters_kJ_per_mol": {"ωB97M-V": 9.6, "PBE0-D3(BJ)": 9.4, "r²SCAN-D4": 7.6, "LC-ωPBE-D3(BJ)": 11.7}}, {"form": "[PbF(H₂O)₅]⁺", "spin": "singlet", "shape": "pentagonal pyramidal", "donors": {"F": 1, "H₂O": 5}, "free_energy_above_it_with_no_outer_waters_kJ_per_mol": {"ωB97M-V": 17.8, "PBE0-D3(BJ)": 19.2, "r²SCAN-D4": 13.6, "LC-ωPBE-D3(BJ)": 23.4}}, {"form": "[PbF(H₂O)₂]⁺", "spin": "singlet", "shape": "trigonal pyramidal", "donors": {"F": 1, "H₂O": 2}, "free_energy_above_it_with_no_outer_waters_kJ_per_mol": {"ωB97M-V": -0.1, "PBE0-D3(BJ)": -0.8, "r²SCAN-D4": 3.3, "LC-ωPBE-D3(BJ)": -2.9}}], "forms_compared_with_outer_waters": {"about": "Each is from its own search, and as DFT left it. Their free energies are by ωB97M-V and the learned potential's vibrations, and are unsure by about 10 kJ/mol. ", "forms": [{"form": "[PbF(H₂O)₃]⁺", "spin": "singlet", "shape": "seesaw", "donors": {"F": 1, "H₂O": 3}, "free_energy_kJ_per_mol": 0}, {"form": "[PbF(H₂O)₅]⁺", "spin": "singlet", "shape": "pentagonal pyramidal", "donors": {"F": 1, "H₂O": 5}, "free_energy_kJ_per_mol": 24}]}, "its_clusters_with_outer_waters": [{"hydrogen_bonds_given_to_the_outer_waters": 6, "hydrogen_bonds_taken_from_them": 5, "ωB97M-V_charge_on_them_e": 0.2, "B3LYP-D4_bonds_to_the_centre_Å": {"F": [2.29], "H₂O": [2.453, 2.627, 2.664]}, "ωB97M-V_chemical_potential_less_that_with_no_outer_waters_kJ_per_mol": -2.5}]}, {"species": "F⁻", "spin": "singlet", "ωB97M-V_most_negative_donor's_charge_e": -1.0, "ωB97M-V_levels_eV": {"highest filled": -10.196, "lowest empty": 3.901}, "ωB97M-V_dipole_D": 0.0, "ωB97M-V_SMD_solvation_energy_kJ_per_mol": -358.7, "CCSD_T1_diagnostic": 0.0207, "B3LYP-D4_zero_point_energy_kJ_per_mol": 0.0, "symmetry_number": 1, "its_clusters_with_outer_waters": [{"hydrogen_bonds_given_to_the_outer_waters": 0, "hydrogen_bonds_taken_from_them": 5, "ωB97M-V_charge_on_them_e": -0.36, "ωB97M-V_chemical_potential_less_that_with_no_outer_waters_kJ_per_mol": -73.5}, {"hydrogen_bonds_given_to_the_outer_waters": 0, "hydrogen_bonds_taken_from_them": 4, "ωB97M-V_charge_on_them_e": -0.35, "ωB97M-V_chemical_potential_less_that_with_no_outer_waters_kJ_per_mol": -68.4}, {"hydrogen_bonds_given_to_the_outer_waters": 0, "hydrogen_bonds_taken_from_them": 4, "ωB97M-V_charge_on_them_e": -0.33, "ωB97M-V_chemical_potential_less_that_with_no_outer_waters_kJ_per_mol": -70.5}]}, {"species": "[PbF₂(H₂O)]", "spin": "singlet", "coordination_number": 3, "shape": "distorted trigonal pyramidal", "bonds_to_the_centre": [{"donor": "F", "B3LYP-D4_lengths_Å": [2.207, 2.208], "ωB97M-V_bond_orders": [0.44, 0.44]}, {"donor": "H₂O", "B3LYP-D4_lengths_Å": [2.548], "ωB97M-V_bond_orders": [0.23]}], "ωB97M-V_charges_e": {"Pb": 1.38, "F, on average": -0.75, "H₂O": 0.12}, "most_positive_proton": {"on": "O", "ωB97M-V_charge_e": 0.428, "B3LYP-D4_bond_length_Å": 0.972}, "ωB97M-V_levels_eV": {"highest filled": -10.492, "lowest empty": 0.716}, "ωB97M-V_dipole_D": 11.91, "ωB97M-V_SMD_solvation_energy_kJ_per_mol": -169.9, "CCSD_T1_diagnostic": 0.0175, "B3LYP-D4_zero_point_energy_kJ_per_mol": 67.5, "symmetry_number": 1, "searched": {"relaxations by the learned potential": 264, "constitutions ranked by DFT": 17, "forms that DFT began to relax": 8}, "other_forms": [{"form": "[PbF₂(H₂O)₂]", "spin": "singlet", "shape": "seesaw", "donors": {"F": 2, "H₂O": 2}, "free_energy_above_it_with_no_outer_waters_kJ_per_mol": {"ωB97M-V": 8.6, "PBE0-D3(BJ)": 9.4, "r²SCAN-D4": 6.0, "LC-ωPBE-D3(BJ)": 11.2}}, {"form": "[PbF₂]", "spin": "singlet", "shape": "bent", "donors": {"F": 2}, "free_energy_above_it_with_no_outer_waters_kJ_per_mol": {"ωB97M-V": 6.6, "PBE0-D3(BJ)": 6.6, "r²SCAN-D4": 12.6, "LC-ωPBE-D3(BJ)": 4.3}}], "B3LYP-D4_harmonic_wavenumbers_cm⁻¹": "53 91 96 129 206 350 374 388 468 1570 3742 3819", "B3LYP-D4_atoms_Å": "Pb 0.000 0.000 0.000; F -0.198 1.522 1.586; F 2.142 -0.216 0.492; O -0.338 -1.663 1.901; H -1.254 -1.651 2.227; H -0.190 -2.577 1.605", "forms_compared_with_outer_waters": {"about": "Each is from its own search, and as DFT left it. Their free energies are by ωB97M-V and the learned potential's vibrations, and are unsure by about 10 kJ/mol. ", "forms": [{"form": "[PbF₂(H₂O)]", "spin": "singlet", "shape": "trigonal pyramidal", "donors": {"F": 2, "H₂O": 1}, "free_energy_kJ_per_mol": 0}, {"form": "[PbF₂(H₂O)₂]", "spin": "singlet", "shape": "seesaw", "donors": {"F": 2, "H₂O": 2}, "free_energy_kJ_per_mol": 12}]}, "its_clusters_with_outer_waters": [{"hydrogen_bonds_given_to_the_outer_waters": 2, "hydrogen_bonds_taken_from_them": 3, "ωB97M-V_charge_on_them_e": -0.05, "B3LYP-D4_bonds_to_the_centre_Å": {"F": [2.24, 2.274], "H₂O": [2.402]}, "ωB97M-V_chemical_potential_less_that_with_no_outer_waters_kJ_per_mol": -9.7}], "the_first_cluster's_B3LYP-D4_atoms_Å": "Pb 0.000 0.000 0.000; F 0.079 1.301 1.821; F 2.110 -0.755 0.388; O -0.671 -1.636 1.625; H -1.623 -1.526 1.903; H -0.537 -2.596 1.418; O 2.333 2.081 5.428; H 3.159 1.860 4.930; H 2.520 1.837 6.347; O -0.100 -4.256 1.285; H 0.168 -4.429 2.223; H -0.767 -4.922 1.059; O 2.361 -3.443 0.184; H 2.267 -2.463 0.202; H 1.474 -3.780 0.430; O 0.892 -4.267 3.818; H 1.820 -4.036 3.528; H 0.976 -5.060 4.370; O -3.198 -1.256 2.438; H -3.175 -1.543 3.388; H -3.830 -1.851 2.007; O 3.280 -3.519 2.837; H 3.252 -2.541 2.972; H 3.062 -3.607 1.880; O 3.029 -0.774 2.883; H 2.212 -0.515 3.377; H 2.750 -0.724 1.935; O 0.772 0.214 4.109; H 0.458 0.657 3.278; H 1.235 0.905 4.638; O -0.201 -2.098 5.166; H 0.155 -1.269 4.759; H 0.201 -2.851 4.673; O 4.451 1.366 3.813; H 4.029 0.560 3.421; H 5.248 1.044 4.262; O -2.909 -1.955 5.048; H -3.266 -2.826 5.275; H -1.922 -2.056 5.104; O 0.397 -2.215 7.853; H -0.448 -2.062 8.301; H 0.180 -2.170 6.890"}], "run_times": ["a search by a learned potential (OrbMol-v2, with a cheap continuum), with single points by B3LYP-D4 in C-PCM water in PySCF, 3 runs (3 to 17 atoms): 18 to 88 s each on 8 vCPUs (AMD EPYC).", "relaxation of the likeliest forms by B3LYP-D4 in C-PCM water, in PySCF, 4 runs (14 to 20 atoms): 121 to 218 s each on 8 vCPUs (AMD EPYC, Intel Xeon).", "a search by a learned potential (OrbMol-v2, with a cheap continuum), with single points and forces by B3LYP-D4 in C-PCM water in PySCF, 2 runs (18 to 20 atoms): 187 to 207 s each on 8 vCPUs (AMD EPYC).", "relaxation of the likeliest forms by B3LYP-D4 in C-PCM water, in PySCF, 2 runs (3 to 9 atoms): 17 to 250 s each on 4 vCPUs (AMD EPYC, Intel Xeon).", "vibrations by B3LYP-D4 in C-PCM water, in PySCF, 8 runs (3 to 14 atoms): 5 to 360 s each on 4 vCPUs (AMD EPYC).", "def2-TZVPD single points in PySCF, in four functionals in SMD water, and in ωB97M-V also in C-PCM and a vacuum, 11 runs (1 to 17 atoms): 8 to 356 s each on 4 vCPUs (AMD EPYC).", "vibrations by B3LYP-D4 in C-PCM water, in PySCF (17 atoms): 233 s on 16 vCPUs (AMD EPYC).", "a search for forms with more bound waters by a learned potential (OrbMol-v2, with a cheap continuum), with single points by B3LYP-D4 in C-PCM water in PySCF, 2 runs (15 to 20 atoms): 55 to 75 s each on 8 vCPUs (AMD EPYC).", "a search of outer waters by a learned potential (OrbMol-v2, with a cheap continuum), 9 runs (37 to 56 atoms): 409 to 1,423 s each on 32 vCPUs (AMD EPYC).", "relaxation with outer waters by B3LYP-D4 in C-PCM water, in PySCF, 9 runs (37 to 56 atoms): 219 to 783 s each on 16 vCPUs (AMD EPYC, Intel Xeon).", "def2-TZVPD single points in PySCF, in three functionals in SMD water, 6 runs (42 to 56 atoms): 467 to 1,543 s each on 16 vCPUs (AMD EPYC, Intel Xeon).", "vibrations with outer waters by B3LYP-D4 in C-PCM water, in PySCF, 6 runs (37 to 47 atoms): 590 to 1,614 s each on 32 vCPUs (AMD EPYC, Intel Xeon).", "single point by B3LYP-D4 in C-PCM water, in PySCF (1 atoms): 10 s on 4 vCPUs (AMD EPYC).", "def2-TZVPD single points in PySCF, in three functionals in SMD water, 3 runs (37 atoms): 510 to 528 s each on 8 vCPUs (AMD EPYC)."]}